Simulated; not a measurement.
{"formula": "Na2PbNpS4", "space_group": "P2/m", "property": "Mössbauer parameters", "of": {"nucleus": "237Np"}, "method": {"name": "r²SCAN", "program": "dft", "known_error": "In our tests its isomer shifts missed 6 measured ones by 6 mm/s on average, of a range of 92."}, "notes": ["The parameters are for atoms at rest. They are calculated with harder PAW data than usual. Velocities are for the γ ray of 59.54 keV. The coupling is eQVzz, for the ground level's tabulated quadrupole moment Q of +3886 mb (Stone, IAEA, INDC(NDS)-0833, 2021).", "The isomer shift is against NpAl₂, from the density at the nucleus by a straight line that is fitted to the measured shifts of 6 sites. So few sites, of which only one is in a metal, make the known error itself unsure. The one of Np(VI) was missed by 16 mm/s when it was left out of the fit. We haven't compared this nucleus's calculated couplings with measured ones.", "Spin–orbit coupling is left out, which can move the gradients at and beside Pb and Np. In our tests it moved some heavy elements' by next to nothing, and Bi's in Bi₂Se₃ by over half.", "The gradients are those of the magnetic state, whose order, uneven filling of the orbitals or slight distortion can give a site a gradient or an asymmetry that the structure's symmetry forbids.", "The remaining notes are on the crystal's structure and ground state.", "A partly filled 5f shell has several states in r²SCAN, and a calculation can end in one that is up to 0.1 eV per atom above the lowest, with another gap and another ranking of the magnetic orders.", "The ground state's moments on neptunium are the spins alone, without the orbital moments that spin–orbit coupling brings. The real moments on neptunium, and their order, may be quite different, or they may vanish.", "r²SCAN puts the filled 5f levels of neptunium too high and the empty ones too low, so the real gap may be much wider than r²SCAN's.", "r²SCAN can choose the wrong magnetic order, or give one to a crystal that really has none."], "caution": "The crystal's structure or ground state is in some doubt; see the notes after the results.", "values": {"sites": {"Np": {"isomer_shift_mm_per_s": -2, "quadrupole_coupling_mm_per_s": null}}}, "structure": {"cell": {"a": 6.979, "b": 4.083, "c": 7.219, "beta": 109.43}, "sites": [["Na", "1a", 0, 0, 0], ["Na", "1f", 0, 0.5, 0.5], ["Pb", "1e", 0.5, 0.5, 0], ["Np", "1g", 0.5, 0, 0.5], ["S", "2m", 0.2662, 0, 0.7258], ["S", "2n", 0.2698, 0.5, 0.2739]], "relaxed_in": "r²SCAN", "starting_structure": "a calculated one from the Alexandria database"}, "ground_state": {"method": "r²SCAN", "program": "dft", "energy_above_hull_meV_per_atom": 20, "magnetic_order": "antiferromagnetic", "kind_of_order_is_decided_in_this_method": false}, "notes_on_the_results": {"notes": ["At Np the calculation gives a quadrupole coupling eQVzz of +22.19 mm/s, from Vzz = +11.3 at 79° to its shortest bond (to S) and η = 0.56, with Vzz in 10²¹ V/m².", "No quadrupole coupling is given as a value, since the f shell may be partly filled, and this calculation can't be relied on for which of its orbitals are filled.", "No hyperfine field is given, since at Np it usually comes mostly from the 5f electrons' orbital moment, which needs spin–orbit coupling.", "The remaining notes are on the crystal's structure and ground state.", "The magnetic order is undecided, since the lowest states are too close to rank with confidence.", "The gap depends on the order: in r²SCAN and on the same k-points, another state, with a net moment of 3.0 μB per formula unit, has a gap that is 0.13 eV narrower."]}, "run_times": {"this_property": ["r²SCAN single point with electric field gradients (16 atoms, 112 k-points, spin-polarised, 800 eV cutoff): 3.6 min on 16 vCPUs (Intel Xeon)."]}}